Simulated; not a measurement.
{"formula": "K2Pt(OH)6", "space_group": "P-3", "property": "effective masses", "method": {"name": "r²SCAN+rVV10 without spin–orbit coupling or phonons, as the bare bands' conductivity masses, averaged over each edge's carriers at 300 K", "program": "The DFT code and BoltzTraP2 26.3.1"}, "notes": ["A carrier's mass is the harmonic mean over directions.", "The distance to the next band is the least at one k-point, among the states within 0.1 eV of the edge.", "Coordinates of k are in the reciprocal axes of the conventional cell.", "The remaining notes are on the crystal's structure and ground state.", "In our tests on compounds of Rh, Ir, Pd, Pt or Au with oxygen or a halogen, the gap in r²SCAN+rVV10 was typically 30 to 50% narrower than HSE06's, which may itself be too wide."], "caution": "Some of these results are doubtful; see the notes after them.", "structure": {"cell": {"a": 6.273, "c": 4.528}, "sites": [["K", "2d", "1/3", "2/3", 0.1481], ["Pt", "1a", 0, 0, 0], ["O", "6g", 0.0762, 0.2976, 0.7497], ["H", "6g", 0.1124, 0.8134, 0.5966]], "relaxed_in": "r²SCAN+rVV10", "starting_structure": "a calculated one, made by putting other elements into a structure from the Materials Project or the Crystallography Open Database and relaxing it with the learned potential PET-OMat"}, "values": {"electron_mass_mₑ": 2.3, "electron_masses_by_direction_mₑ": {"in the ab plane": 2.0, "along c": 3.0}, "electron_density_of_states_mass_mₑ": 5.7, "effective_density_of_conduction_states_at_300_K_per_cm3": 3.4e+20, "conduction_bottom_at": "L", "distance_to_the_next_conduction_band_eV": 0.0, "hole_mass_mₑ": 4.6, "hole_masses_by_direction_mₑ": {"in the ab plane": 13, "along c": 2.0}, "hole_density_of_states_mass_mₑ": 9.0, "effective_density_of_valence_states_at_300_K_per_cm3": 6.8e+20, "valence_top_at": "near k = (0.3, 0.35, 0.5)", "distance_to_the_next_valence_band_eV": 0.15}, "ground_state": {"method": "r²SCAN+rVV10", "program": "dft", "energy_above_hull_meV_per_atom": 18, "magnetic_order": "none"}, "notes_on_the_results": {"notes": ["The remaining notes are on the crystal's structure and ground state.", "The crystal lies 18 meV per atom above another structure of this formula, one from OQMD in space group R-3."], "on_the_method": {"known_error": "We have no test on bands as narrow as its holes', whose masses depend strongly on the functional, and whose real carriers often hop as small polarons."}}, "run_times": {"this_property": ["r²SCAN+rVV10 single point with band energies, 5 runs (15 atoms, 80 k-points): from 5 s (bands at 320 k-points) to 11 s (bands at 58 k-points) on 16 vCPUs, summing to 36 s.", "r²SCAN+rVV10 single point with band energies, 2 runs (15 atoms, 80 k-points): 4 s (bands at 18 k-points) and 6 s (bands at 1 k-point) on 4 vCPUs (AMD EPYC).", "BoltzTraP2, band interpolation and Boltzmann transport (15 atoms, 5 bands, 578 irreducible k-points): 39 s on 4 vCPUs (AMD EPYC).", "Together these used 13 vCPU-minutes."]}}